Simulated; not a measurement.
{"formula": "Nb3SBr3Cl4", "space_group": "P3m1", "property": "refractive index and optical absorption", "method": {"name": "r²SCAN+rVV10 by independent particles, moved to HSE06's gap, without excitons, local fields, phonons or spin–orbit coupling", "program": "dft", "known_error": "In our tests on 54 crystals with direct gaps over 1.2 eV, it missed the refractive index measured below the gap by 3% on average, while Abbe numbers were about a quarter too high, and absorption near the edge was often only half the measured."}, "notes": ["Local fields would lower the index and the absorption most for light polarised perpendicular to its layers. In our tests on four layered semiconductors, that index less the one within the layers was 0.2 to 0.6 too high, so a large birefringence may be half the real one, and a small one many times too small or of the wrong sign.", "The onsets share the error of HSE06's gap. We have no test on such crystals, and in our tests on other compounds of early transition metals HSE06 was usually wider than the measured gap, mostly an edge of absorption, by 0.4 to 1.0 eV."], "caution": "The crystal's structure or ground state is in some doubt; see the notes after the results.", "values": {"refractive_index_at_long_wavelengths": 2.6, "electronic_permittivity": 6.76, "refractive_index_at_589_nm": 2.71, "refractive_index_at_589_nm_by_polarisation": {"across c": 2.4, "along c": 3.31}, "birefringence_at_long_wavelengths": 0.326, "birefringence_at_589_nm": 0.914, "abbe_number": null, "onset_of_direct_absorption_at_1_per_μm_eV": 1.62, "onset_above_band_gap_eV": 0.0, "onset_of_direct_absorption_at_10_per_μm_eV": 1.92, "direct_absorption_at_589_nm_per_μm": 5.7, "efficiency_of_an_ideal_solar_cell_0.5_μm_thick_by_direct_absorption_percent": 30.0}, "structure": {"cell": {"a": 6.915, "c": 6.214}, "sites": [["Nb", "3d", 0.1386, 0.8614, 0], ["S", "1a", 0, 0, 0.2768], ["Br", "3d", 0.8291, 0.1709, 0.7254], ["Cl", "1b", "1/3", "2/3", 0.7902], ["Cl", "3d", 0.4999, 0.5001, 0.2143]], "relaxed_in": "r²SCAN+rVV10", "starting_structure": "a calculated one, made by putting other elements into a structure from the Materials Project or the Crystallography Open Database and relaxing it with the learned potential PET-OMat"}, "ground_state": {"method": "r²SCAN+rVV10", "program": "dft", "energy_above_hull_meV_per_atom": 19, "magnetic_order": "none"}, "notes_on_the_results": {"notes": ["Every transition is moved up by 0.67 eV, which makes the least direct gap 1.62 eV, as in HSE06. That is also its band gap.", "The transition across r²SCAN+rVV10's least direct gap, at M, is weak: its Kane energy 2|p|²/m is 0.10 eV, as a mean over polarisations (0.14 across c and 0.00 along c). The first transition at that point whose mean Kane energy is 1 eV or more lies 2.86 eV higher.", "Some polarisation reaches 1 per μm at 1.62 eV, and at 1.71 eV all of them do, a spread of 0.09 eV. By axis, it is first reached at 1.62 eV across c and 1.71 eV along c.", "Up to 9 eV, the mean ε₂, smoothed by 0.1 eV, has peaks of 3.0 at 1.9 eV, 2.1 at 2.6 eV, 10 at 4.6 eV and 7.2 at 7.5 eV.", "Light of 589 nm lies above the direct gap, so the index there is the real part of a complex one, which we haven't tested and which can change fast with the wavelength. The mean index doesn't rise from 656 nm to 486, where it is 2.89 and 2.72, so it has no Abbe number.", "The mean indices, the absorption, its onsets and the efficiency are from n and k averaged over the three principal polarisations, whose permittivities are the eigenvalues of the complex tensor. The electronic permittivity is the mean of those eigenvalues in the static limit, and so needn't be the mean index squared. At 589 nm the three polarisations have indices of 2.40, 2.40 and 3.31, and coefficients 4πk/λ of 8.4, 8.4 and 0.33 per μm. Where the polarisations differ much, a real film or powder can be far from their mean, depending on its grains' size and orientation.", "Sunlight (AM1.5G) offers 24.8 mA/cm² above the band gap of 1.62 eV, of which a film 500 nm thick on a mirror, with no reflection at its front, absorbs 24.6. With only the radiative loss of a perfect absorber with that gap, a film's efficiency would be 30.0%.", "The remaining notes are on the crystal's structure and ground state.", "At its size, the gap in r²SCAN+rVV10 is typically 20 to 40% too narrow, by our tests, and can be under half the real one."]}, "run_times": {"this_property": ["HSE06 single point with band energies (11 atoms, 80 k-points, bands at 4 k-points): 80 s on 16 vCPUs (Intel Xeon).", "r²SCAN+rVV10 single point with independent-particle optics (11 atoms, 150 k-points, 110 bands, k·p interpolation between the k-points): 1.8 min on 4 vCPUs (Intel Xeon).", "r²SCAN+rVV10 single point with independent-particle optics (11 atoms, 150 k-points, 1 k-point for the optics, 32 empty bands): 63 s on 4 vCPUs (Intel Xeon).", "Together these used 33 vCPU-minutes."]}}